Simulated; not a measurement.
{"formula": "HfZrSbAs", "space_group": "P-3m1", "property": "relaxed structure and formation energy", "method": {"name": "r²SCAN", "program": "dft", "known_error": "On compounds other than oxides and halides in our tests, it missed measured formation enthalpies by 0.06 eV per atom and volumes by 1.6% on average. Its competing phases and elements may have used any of our builds. Put on one zero, their energies agreed within 0.13 meV per atom in nine of ten, but about one magnetic run in fifty ended in another state."}, "notes": ["A learned potential took the relaxation's first steps, and DFT finished it. No distortion of lower symmetry was looked for, except any that an order of spins or orbitals brings, so the crystal may be unstable against one.", "The values with spin–orbit coupling rest on a further run, with no atom moved. All the others leave it out.", "The hull is built from a list of measured and predicted phases of these elements, in the same method. Most of those were relaxed by a learned potential and then loosely by DFT, which in a few left the potential's cell as it was.", "In our tests the cohesive energies of 22 transition metals missed by 0.4 eV per atom on average, and a compound carries its elements' errors in proportion.", "The states at the Fermi level are averaged over about 0.1 eV.", "A label such as As1 counts that element's sites, in the structure's order.", "Our list of phases has no other structure of this formula, so none was compared."], "values": {"formation_energy_eV_per_atom": -1.03, "energy_above_hull_meV_per_atom": 0, "cohesive_energy_eV_per_atom": 5.4, "band_gap_eV": 0.0, "states_at_fermi_level_per_eV_per_atom": 0.26, "unenhanced_sommerfeld_coefficient_mJ_per_K2_per_mol_of_atoms": 0.61, "density_g_per_cm3": 8.79, "volume_Å3_per_atom": 22.03, "magnetic_order": "none", "formation_energy_with_spin_orbit_eV_per_atom": -1.031, "band_gap_with_spin_orbit_eV": 0.0, "states_at_fermi_level_with_spin_orbit_per_eV_per_atom": 0.25, "dimensions_of_bonding": 3, "is_polar": false, "nearest_neighbours_Å": {"Hf–As": 2.67, "Zr–As": 2.68, "Hf–Sb": 2.93}, "neighbours": {"Hf": "3 As at 2.67 Å, 3 Sb at 2.93 Å and 3 Hf at 3.62 Å", "Zr": "3 As at 2.68 Å, 3 Sb at 2.97 Å and 3 Zr at 3.66 Å", "Sb": "3 Hf at 2.93 Å and 3 Zr at 2.97 Å", "As1": "6 Hf at 2.67 Å [AsHf₆ octahedron, angles 86 to 94°]", "As2": "6 Zr at 2.68 Å [AsZr₆ octahedron, angles 86 to 94°]"}, "shortest_distances_of_other_pairs_Å": {"Hf–Zr": 3.78, "Sb–Sb": 3.92}, "lowest_mixture_of_other_formulas": [{"formula": "Hf2SbAs", "space_group": "P6_3/mmc", "share_of_atoms": 0.5, "formation_energy_eV_per_atom": -0.921, "structure_is_by_analogy": true}, {"formula": "Zr2SbAs", "space_group": "P6_3/mmc", "share_of_atoms": 0.5, "formation_energy_eV_per_atom": -1.138, "structure_is_by_analogy": true}], "energy_above_that_mixture_meV_per_atom": -1}, "structure": {"cell": {"a": 3.918, "c": 13.261}, "sites": [["Hf", "2d", "1/3", "2/3", 0.1066], ["Zr", "2d", "1/3", "2/3", 0.3917], ["Sb", "2d", "1/3", "2/3", 0.753], ["As", "1a", 0, 0, 0], ["As", "1b", 0, 0, 0.5]], "relaxed_in": "r²SCAN", "before_relaxation": {"source": "a calculated one from the Open Quantum Materials Database", "space_group": "P-3m1", "cell": {"a": 3.925, "c": 13.314}, "sites": [["Hf", "2d", "1/3", "2/3", 0.1066], ["Zr", "2d", "1/3", "2/3", 0.3919], ["Sb", "2d", "1/3", "2/3", 0.7527], ["As", "1a", 0, 0, 0], ["As", "1b", 0, 0, 0.5]]}}, "notes_on_the_results": {"notes": ["Through its 3 As, Hf shares edges with 3 Hf, and corners with 9 Hf (Hf–As–Hf 94 to 180°). Through its 3 As, Zr shares edges with 3 Zr, and corners with 9 Zr (Zr–As–Zr 94 to 180°). That count leaves out Sb.", "The formation energy is relative to hcp Hf, ω-Zr (lower in r²SCAN than its usual form), rhombohedral Sb and black As (not its usual form).", "No lower state came from starting with parallel spins.", "Its electrons could fill whole bands, but these overlap the next by at least 0.75 eV."]}, "run_times": {"relaxation_and_ground_state": ["The learned potential PET-MAD, first guess at the structure, which DFT may not use (8 atoms): 12 s on 4 vCPUs (AMD EPYC).", "r²SCAN single point, 5 runs (8 atoms): from 5 s (225 k-points, light settings) to 21 s (676 k-points) on 4 vCPUs, summing to 56 s.", "r²SCAN relaxation (8 atoms, 225 k-points, 5 steps): 11 s on 4 vCPUs (AMD EPYC).", "r²SCAN single point with band energies (8 atoms, 300 k-points, bands at 178 k-points): 10 s on 16 vCPUs (AMD EPYC).", "r²SCAN single point with density of states (8 atoms, 144 k-points, 1,152-point k-mesh for the density of states): 12 s on 4 vCPUs (AMD EPYC).", "r²SCAN+SOC single point with density of states (8 atoms, 144 k-points, 1,152-point k-mesh for the density of states): 31 s on 16 vCPUs (AMD EPYC).", "Together these used 17 vCPU-minutes."]}}